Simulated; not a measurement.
{"formula": "Li3Nd2SmTe6", "space_group": "C2/m", "property": "refractive index and optical absorption", "method": {"name": "r²SCAN+rVV10 by independent particles, moved to HSE06's gap, without excitons, local fields, phonons or spin–orbit coupling", "program": "our DFT code", "known_error": "We have no test with 4f electrons held in the core, and in our tests on 54 other crystals with direct gaps over 1.2 eV, it missed the refractive index measured below the gap by 3% on average."}, "notes": ["If p, d or f levels of Te form a band edge, spin–orbit coupling mixes them, which can brighten a weak or forbidden transition, though not one that parity forbids. The 4f electrons of Nd and Sm are held in the core, so every transition from or to them is missing, and the real crystal can absorb light below these onsets.", "The onsets share the error of HSE06's gap. In our tests on six semiconductors with 4f electrons in the core, HSE06's gap was narrower than the measured one, mostly an edge of absorption, by 0.35 eV on average and by up to 0.6.", "Coordinates of k are in the reciprocal axes of the conventional cell.", "The remaining notes are on the crystal's structure and ground state.", "Nd and Sm are calculated as trivalent, with their 4f electrons held in the core, so those moments and levels are left out. Their PAW files are pslibrary's, regenerated with an added f projector that was set by agreement with VASP.", "Sm's empty 4f level may really lie below the conduction band, and narrow the gap.", "Without spin–orbit coupling, a narrow gap in r²SCAN+rVV10 of a compound of Sb, Te, Hg or Tl can be too wide as well as too narrow.", "With spin–orbit coupling a gap in r²SCAN+rVV10 is usually too narrow, so it needn't be nearer the real one than the gap without.", "The ground state's values with spin–orbit coupling are our DFT code's without it, plus the changes that VASP finds in r²SCAN, since our DFT code can't add it with our PAW files that hold 4f electrons in the core."], "caution": "Some of these results are doubtful; see the notes after them.", "values": {"refractive_index_at_long_wavelengths": 2.8, "electronic_permittivity": 7.86, "refractive_index_at_589_nm": 3.28, "refractive_index_at_589_nm_by_polarisation": {"perpendicular to the ab plane": 3.12, "along b": 3.35, "along a": 3.35}, "birefringence_at_long_wavelengths": 0.118, "birefringence_at_589_nm": 0.229, "abbe_number": null, "onset_of_direct_absorption_at_1_per_μm_eV": 2.56, "onset_above_band_gap_eV": 1.24, "onset_of_direct_absorption_at_10_per_μm_eV": 2.62, "direct_absorption_at_589_nm_per_μm": 0, "efficiency_of_an_ideal_solar_cell_0.5_μm_thick_by_direct_absorption_percent": 5.1}, "structure": {"cell": {"a": 7.661, "b": 13.268, "c": 7.5, "beta": 109.85}, "sites": [["Li", "2a", 0, 0, 0], ["Li", "4g", 0, 0.3334, 0], ["Nd", "4h", 0, 0.1667, 0.5], ["Sm", "2d", 0, 0.5, 0.5], ["Te", "4i", 0.2565, 0, 0.7607], ["Te", "8j", 0.2479, 0.1651, 0.2387]], "relaxed_in": "r²SCAN+rVV10", "starting_structure": "a calculated one from the Alexandria database"}, "ground_state": {"method": "r²SCAN+rVV10", "program": "our DFT code", "energy_above_hull_meV_per_atom": 3, "magnetic_order_without_4f_moments": "none"}, "notes_on_the_results": {"notes": ["Every transition is moved up by 0.36 eV, which makes the least direct gap 2.03 eV, as in HSE06. The band gap in HSE06 is 1.33 eV, and without phonons nothing is absorbed between the two.", "The transition across r²SCAN+rVV10's least direct gap, at the zone-boundary point k = (0.5, 0.5, −0.5), is forbidden or nearly so: its Kane energy 2|p|²/m is under 0.01 eV. The first transition at that point whose mean Kane energy is 1 eV or more lies 0.56 eV higher.", "Direct absorption that is under 1 per μm, but can still matter in a thick piece, begins at the least direct gap of 2.03 eV.", "The polarisations' onsets lie close together: their spread, from where one reaches 1 per μm to where all do, is 0.02 eV.", "Up to 9 eV, the mean ε₂, smoothed by 0.1 eV, has peaks of 16 at 3.0 eV and 12 at 5.0 eV.", "The mean index rises by 0.9396 from 656 to 486 nm, for an Abbe number of 2.4, which doesn't count, since the crystal absorbs at or near those wavelengths.", "Sunlight (AM1.5G) offers 35.3 mA/cm² above the band gap of 1.33 eV, of which a film 500 nm thick on a mirror, with no reflection at its front, absorbs 5.7 by direct transitions. With only the radiative loss of a perfect absorber with that gap, a film's efficiency would be 5.1%. With so indirect a gap a real film also absorbs with a phonon's help, as silicon does, and could be far more efficient.", "Spin–orbit coupling, which is left out, narrows the least direct gap by an estimated 0.07 eV, and may move the onsets by as much.", "The remaining notes are on the crystal's structure and ground state.", "The ground state's band edges weren't searched for again with spin–orbit coupling, so its gap with that may be too wide."]}, "run_times": {"this_property": ["Our DFT code, HSE06 single point with band energies (12 atoms, 36 k-points, bands at 2 k-points): 81 s on 16 vCPUs (AMD EPYC).", "Our DFT code, r²SCAN+rVV10 single point with independent-particle optics (12 atoms, 60 k-points, 148 bands, k·p interpolation between the k-points): 2.6 min on 4 vCPUs (Intel Xeon).", "Our DFT code, r²SCAN+rVV10 single point with independent-particle optics (12 atoms, 60 k-points, 1 k-point for the optics, 38 empty bands): 61 s on 4 vCPUs (Intel Xeon).", "Together these used 36 vCPU-minutes."]}}